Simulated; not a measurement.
{"formula": "MoS2", "space_group": "P6_3/mmc", "property": "a dopant's or impurity's charge states, levels and formation energy", "of": {"defect": "interstitial B"}, "series": ["Guests between the atoms in MoS2 (P6_3/mmc)", "B between the atoms in different crystals"], "results": {"r²SCAN+rVV10": {"method": {"name": "r²SCAN+rVV10 supercell at one k-point, searched from several starting structures in PBEsol, corrected for its size, and set against HSE06's band edges, with the energies of the states that are stable or nearly so from a larger supercell of 114 atoms at four k-points", "program": "VASP 6.6.1 for the supercells and the alignment of the band edges, and our DFT code for the host's permittivities, gap in HSE06 and competing phases, with our own scripts for the search, the relaxations and the size correction", "known_error": "As it's run here, against 10 measured levels of interstitials (all in Si or Ge), this method was 0.08 eV off on average, or 7% of the gap (18% at worst), where guessing mid-gap is 27% off. Any that it didn't find in the gap (2) count as at its edge. That passed our mark. The tests of the method as it's run here weren't blind: the calculation, and our rules for which values count, were refined after results on those cases had been seen, though nothing was fitted to them. Formation energies were checked only for 8 interstitial 3d metals in Si, and were 0.43 eV (16%) from measured ones on average, and mostly too low.", "formation_energies": "They are VASP's, all lowered by 0.01 eV, which is our DFT code's difference from it on single points at a charge of −1, each with its own elements. That is because VASP's PAW files here are lighter."}, "values": {"host_band_gap_in_HSE06_eV": 1.48, "stable_charges": [3, 2, 1, -1], "further_charges_may_be_stable": true, "transition_levels": [{"charges": "+3/+2", "above_valence_band_eV": 0.01, "below_conduction_band_eV": 1.47}, {"charges": "+2/+1", "above_valence_band_eV": 0.08, "below_conduction_band_eV": 1.39}, {"charges": "+1/-1", "above_valence_band_eV": 0.67, "below_conduction_band_eV": 0.81}], "formation_energy_with_fermi_level_at_valence_band_top_eV": {"+3": 2.88, "+2": 2.89, "+1": 2.97, "0": 3.75, "-1": 4.31}, "formation_energy_with_fermi_level_in_mid_gap_eV": 3.57, "growth_for_these_energies": {"favours_the_defect": "most", "chemical_potentials_from_elements_at_0_K_eV": {"B": -0.2}, "in_equilibrium_with": ["solid B₆S from our own calculations", "solid MoB₂ from the Materials Project"]}, "unpaired_electrons": {"+3": 0, "+2": 1, "+1": 0, "-1": 0}, "capture_of_a_carrier": {"charge_before": 0, "captures": "hole", "zero_phonon_line_eV": 0.78, "relaxation_energy_eV": null, "mean_phonon_energy_meV": null, "huang_rhys_factor": null, "classical_barrier_to_nonradiative_capture_eV": null, "emission_peak_if_radiative_eV": null, "emission_width_at_300_K_eV": null}}, "bader_charges": {"method": "Bader's partition of r²SCAN+rVV10's density in our DFT code, on VASP's structures and spins, in units of e. They are usually much smaller than formal charges.", "by_the_cell's_charge": {"+3": {"guest": 1.34, "nearest_neighbours": [{"element": "S", "count": 4, "mean_charge": -0.79, "in_the_perfect_crystal": -0.66}]}, "+2": {"guest": 1.3, "nearest_neighbours": [{"element": "S", "count": 4, "mean_charge": -0.8, "in_the_perfect_crystal": -0.66}]}, "+1": {"guest": 1.25, "nearest_neighbours": [{"element": "Mo", "count": 1, "mean_charge": 1.2, "in_the_perfect_crystal": 1.32}, {"element": "S", "count": 3, "mean_charge": -0.86, "in_the_perfect_crystal": -0.66}]}, "−1": {"guest": 0.4, "nearest_neighbours": [{"element": "S", "count": 1, "mean_charge": -0.94, "in_the_perfect_crystal": -0.66}]}, "−2": {"guest": 0.29, "nearest_neighbours": [{"element": "S", "count": 1, "mean_charge": -0.92, "in_the_perfect_crystal": -0.66}]}}}, "second_code": {"method": "Our DFT code repeated the stable states in r²SCAN+rVV10 as single points on VASP's structures and spins, with its own PAW files and its own energies of the elements. It then searched each for a lower electronic state, with the spin free and the atoms held. The structures, the band edges, any change in a larger supercell and any hydrogen-like estimate are taken from the first calculation, so those aren't checked.", "levels_above_valence_band": {"(+3/+2)": {"VASP_eV": 0.01, "dft_eV": 0.03, "difference_as_percent_of_the_gap": 1.2}, "(+2/+1)": {"VASP_eV": 0.08, "dft_eV": 0.11, "difference_as_percent_of_the_gap": 1.8}, "(+1/−1)": {"VASP_eV": 0.67, "dft_eV": 0.67, "difference_as_percent_of_the_gap": -0.2}}, "formation_energy_from_the_elements_in_mid_gap": {"VASP_eV": 3.38, "dft_eV": 3.37, "difference_as_percent": -0.2}, "search_by_charge": {"+3": "It found no state more than 0.05 eV lower.", "+2": "It found no state more than 0.05 eV lower.", "+1": "It found no state more than 0.05 eV lower.", "−1": "It found no state more than 0.05 eV lower.", "−2": "It found no state more than 0.05 eV lower."}}, "g0w0": {"method": "Our DFT code ran G₀W₀ from r²SCAN, without spin–orbit coupling, on the host's own cell, with a k-mesh of 5×5×2, and on the defect's closed shells, with the supercell's 54 sites and one k-point. A closed shell's quasiparticle gives the level with the atoms held, and our own code corrects that for the cell's size, taking its charge as a point. It also adds the change that treating the layers as dielectric slabs makes to r²SCAN+rVV10's level in that cell. VASP's energy of the relaxation that follows is added where an electron leaves, and subtracted where one arrives. A level that takes several electrons at once is the mean of its steps. These levels weren't converged in the cell's size or checked against measurements, and a d or f level can depend strongly on the functional from which G₀W₀ starts.", "host's_gap_eV": 1.41, "levels": {"(+3/+2)": {"r²SCAN+rVV10's_level_as_percent_of_HSE06's_gap": 1, "G₀W₀'s_level_above_its_valence_band_eV": -0.17, "as_percent_of_its_gap": -12, "steps": [{"from_charge": 3, "to_charge": 2, "G₀W₀'s_level_with_the_atoms_held_eV": 0.02, "r²SCAN+rVV10's_relaxation_energy_eV": 0.1, "change_in_a_larger_supercell_eV": -0.09}]}, "(+2/+1)": {"r²SCAN+rVV10's_level_as_percent_of_HSE06's_gap": 6, "G₀W₀'s_level_above_its_valence_band_eV": -0.12, "as_percent_of_its_gap": -9, "steps": [{"from_charge": 1, "to_charge": 2, "G₀W₀'s_level_with_the_atoms_held_eV": -0.2, "r²SCAN+rVV10's_relaxation_energy_eV": 0.11, "change_in_a_larger_supercell_eV": -0.03}]}, "(+1/−1)": {"r²SCAN+rVV10's_level_as_percent_of_HSE06's_gap": 45, "G₀W₀'s_level_above_its_valence_band_eV": 0.63, "as_percent_of_its_gap": 44, "steps": [{"from_charge": 1, "to_charge": 0, "G₀W₀'s_level_with_the_atoms_held_eV": 0.94, "r²SCAN+rVV10's_relaxation_energy_eV": 0.26, "change_in_a_larger_supercell_eV": 0.04}, {"from_charge": -1, "to_charge": 0, "G₀W₀'s_level_with_the_atoms_held_eV": 0.48, "r²SCAN+rVV10's_relaxation_energy_eV": 0.06}]}}}}, "HSE06": {"method": {"name": "HSE06 supercell at one k-point, with the atoms relaxed from where r²SCAN+rVV10 left them after a search in PBEsol, and corrected for its size, with r²SCAN+rVV10's changes of energy in a larger supercell of 114 atoms at four k-points", "program": "Our DFT code, after the semilocal runs in VASP 6.6.1, with our own scripts for the search, the relaxations and the size correction", "known_error": "As it's run here, against 9 measured levels of interstitials (all in Si or Ge), this method was 0.13 eV off on average, or 12% of the gap (28% at worst), where guessing mid-gap is 26% off. Any that it didn't find in the gap (2) count as at its edge. That missed our pass mark, since it lacked over a fifth of the levels. It gave no value for 1 more. The tests of the method as it's run here weren't blind: the calculation, and our rules for which values count, were refined after results on those cases had been seen, though nothing was fitted to them."}, "values": {"host_band_gap_eV": 1.35, "stable_charges": [1, -1], "further_charges_may_be_stable": true, "transition_levels": [{"charges": "+1/-1", "above_valence_band_eV": 0.5, "below_conduction_band_eV": 0.85}]}}, "DD-RSH-CAM": {"method": {"name": "DD-RSH-CAM supercell at one k-point, with the atoms relaxed from where r²SCAN+rVV10 left them after a search in PBEsol, and corrected for its size, with r²SCAN+rVV10's changes of energy in a larger supercell of 114 atoms at four k-points", "program": "Our DFT code, after the semilocal runs in VASP 6.6.1, with our own scripts for the search, the relaxations and the size correction", "known_error": "As it's run here, against 9 measured levels of interstitials (all in Si or Ge), this method was 0.23 eV off on average, or 20% of the gap (54% at worst), and mostly too high, where guessing mid-gap is 26% off. Any that it didn't find in the gap (2) count as at its edge. That missed our pass mark, since it lacked over a fifth of the levels. It gave no value for 1 more. The tests of the method as it's run here weren't blind: the calculation, and our rules for which values count, were refined after results on those cases had been seen, though nothing was fitted to them."}, "values": {"host_band_gap_eV": 1.38, "stable_charges": [2, 1, -1], "further_charges_may_be_stable": true, "transition_levels": [{"charges": "+2/+1", "above_valence_band_eV": 0.0, "below_conduction_band_eV": 1.37}, {"charges": "+1/-1", "above_valence_band_eV": 0.52, "below_conduction_band_eV": 0.86}]}}}, "formation_energy_from_the_elements_in_mid_gap": {"about": "The guest comes from its element at 0 K, and any atom that it replaces returns to its own, so no compound limits their chemical potentials. The Fermi level is in the middle of HSE06's gap, and each method has its own lowest charge there. The elements have r²SCAN's structures and magnetic orders in each method, but for weak moments and moves worth under 0.05 eV, and any change that r²SCAN found in a larger supercell is added in each. Unless it's noted otherwise, the r²SCAN and rev-vdW-DF2 values are VASP's, shifted by our DFT code's difference from it on single points in r²SCAN. The HSE06 value comes from the same code and supercells as its levels, with no dispersion forces. The rev-vdW-DF2 value comes from single points in VASP on r²SCAN's structures and spins, at each charge within 0.5 eV of the lowest in r²SCAN. HSE06's and rev-vdW-DF2's formation energies haven't been checked against measurements.", "r²SCAN+rVV10": {"program": "VASP, shifted towards our DFT code", "charge": -1, "energy_eV": 3.37}, "HSE06": {"program": "our DFT code", "charge": -1, "energy_eV": 3.39, "by_charge_with_fermi_level_at_valence_band_top_eV": {"+1": 3.06, "−1": 4.06}}, "rev-vdW-DF2": {"program": "VASP, shifted towards our DFT code", "charge": -1, "energy_eV": 3.13}, "agreement": {"on_the_sign": "they agree", "spread_eV": 0.26, "spread_as_percent_of_the_mean_size": 8}}, "explaining_quantities": {"about": "These are for the first supercell, and the charges that came out stable, except those whose energy is only an estimate. Each functional relaxes from the last one's structure, and stops once it's predicted to gain under 8 meV more (16 in r²SCAN, after its first step), so distances may be a few hundredths of an Å off its own minimum, or still the last one's. One k-point can split bonds that should be equal, by as much as 6% for a soft centre in a narrow gap, and so a splitting of that size doesn't show a real distortion. A guest's move off its site may be false too. Orbitals are Kohn–Sham ones at the supercell's one k-point, which misses the band edges, and count from that functional's own valence-band top with no correction for the cell's charge, so they aren't transition levels. The nearest atoms needn't all be bonded.", "host_band_edges_on_r²SCAN+rVV10's_structure_with_the_mean_potentials_aligned": {"r²SCAN+rVV10": {"valence_band_top_eV": 0.0, "conduction_band_bottom_eV": 1.02}, "HSE06": {"valence_band_top_eV": -0.29, "conduction_band_bottom_eV": 1.19}}, "host_static_permittivity_in_r²SCAN_principal_values": [5.8, 14.8, 14.8], "r²SCAN+rVV10": {"moments_and_shares": "within VASP's atomic spheres", "by_charge": {"+3": {"nearest_atoms_Å": {"S": [1.97, 1.98, 1.98, 1.98], "Mo": [2.46]}, "largest_move_of_a_host_atom_Å": 0.19, "the_cell's_moment_μB": 0, "highest_filled_orbital": {"percent_on_the_guest": 0}, "lowest_empty_orbital": {"eV": 0.44, "percent_on_the_guest": 5}}, "+2": {"nearest_atoms_Å": {"S": [1.92, 1.93, 1.93, 2.21], "Mo": [2.37]}, "largest_move_of_a_host_atom_Å": 0.19, "the_cell's_moment_μB": 1, "moment_on_the_guest_μB": 0.1, "highest_filled_orbital": {"eV": 0.2, "percent_on_the_guest": 8}, "lowest_empty_orbital": {"eV": 0.51, "percent_on_the_guest": 7}}, "+1": {"no_atom_moved_in_this_functional": true, "nearest_atoms_Å": {"S": [1.87, 1.87, 1.87], "Mo": [2.14]}, "largest_move_of_a_host_atom_Å": 0.17, "the_cell's_moment_μB": 0, "highest_filled_orbital": {"eV": 0.06, "percent_on_the_guest": 11}, "lowest_empty_orbital": {"eV": 0.7, "percent_on_the_guest": 3}}, "-1": {"nearest_atoms_Å": {"S": [1.71], "Mo": [2.14, 2.15, 2.37]}, "largest_move_of_a_host_atom_Å": 1.06, "the_cell's_moment_μB": 0, "highest_filled_orbital": {"eV": 0.29, "percent_on_the_guest": 5}, "lowest_empty_orbital": {"eV": 1.26, "percent_on_the_guest": 1}}, "-2": {"is_settled": false, "nearest_atoms_Å": {"S": [1.72], "Mo": [2.18, 2.19, 2.27]}, "largest_move_of_a_host_atom_Å": 1.12, "the_cell's_moment_μB": 1, "moment_on_the_guest_μB": 0.01, "highest_filled_orbital": {"eV": 0.54, "percent_on_the_guest": 4}, "lowest_empty_orbital": {"eV": 1.02, "percent_on_the_guest": 3}}}}, "HSE06": {"moments_and_shares": "Hirshfeld's and Voronoi's, in our DFT code", "by_charge": {"+1": {"nearest_atoms_Å": {"S": [1.86, 1.87, 1.87], "Mo": [2.13]}, "largest_move_of_a_host_atom_Å": 0.17, "the_cell's_moment_μB": 0, "highest_filled_orbital": {"eV": 0.04, "percent_on_the_guest": 14}, "lowest_empty_orbital": {"eV": 1.15, "percent_on_the_guest": 4}}, "-1": {"nearest_atoms_Å": {"S": [1.7], "Mo": [2.14, 2.14, 2.37]}, "largest_move_of_a_host_atom_Å": 1.06, "the_cell's_moment_μB": 0, "highest_filled_orbital": {"eV": 0.24, "percent_on_the_guest": 9}, "lowest_empty_orbital": {"eV": 1.68, "percent_on_the_guest": 0}}}}, "DD-RSH-CAM": {"moments_and_shares": "Hirshfeld's and Voronoi's, in our DFT code", "by_charge": {"+2": {"nearest_atoms_Å": {"S": [1.93, 1.93, 1.93, 2.23], "Mo": [2.37]}, "largest_move_of_a_host_atom_Å": 0.19, "the_cell's_moment_μB": 1, "moment_on_the_guest_μB": 0.09, "highest_filled_orbital": {"eV": 0.19, "percent_on_the_guest": 9}, "lowest_empty_orbital": {"eV": 0.94, "percent_on_the_guest": 11}}, "+1": {"nearest_atoms_Å": {"S": [1.87, 1.87, 1.87], "Mo": [2.13]}, "largest_move_of_a_host_atom_Å": 0.17, "the_cell's_moment_μB": 0, "highest_filled_orbital": {"eV": 0.04, "percent_on_the_guest": 14}, "lowest_empty_orbital": {"eV": 1.17, "percent_on_the_guest": 4}}, "-1": {"nearest_atoms_Å": {"S": [1.7], "Mo": [2.14, 2.14, 2.38]}, "largest_move_of_a_host_atom_Å": 1.06, "the_cell's_moment_μB": 0, "highest_filled_orbital": {"eV": 0.26, "percent_on_the_guest": 9}, "lowest_empty_orbital": {"eV": 1.7, "percent_on_the_guest": 0}}}}}, "structure": {"host": {"relaxed_in": "r²SCAN+rVV10", "relaxed_by": "our DFT code", "cell": {"a": 3.173, "c": 12.436}, "sites": [["Mo", "2c", "1/3", "2/3", 0.25], ["S", "4f", "1/3", "2/3", 0.6249]], "starting_structure": "a measured one from the Crystallography Open Database"}, "defect_in_r²SCAN+rVV10": {"supercell_vectors_Å": [[9.52, 0.0, 0.0], [4.76, 8.244, 0.0], [0.0, 0.0, 12.436]], "the_16_nearest_atoms_from_the_guest_by_charge_Å": {"+3": [["S", 0.0, -0.01, -1.97], ["S", -0.01, 1.82, 0.77], ["S", 1.57, -0.92, 0.77], ["S", -1.57, -0.91, 0.78], ["Mo", 0.0, 0.0, 2.46], ["S", 3.19, 1.84, 0.86], ["S", -3.2, 1.85, 0.86], ["S", 0.0, -3.69, 0.86], ["S", 1.6, 2.75, -2.09], ["S", -1.61, 2.76, -2.08], ["S", 3.2, 0.0, -2.09], ["S", -3.21, 0.0, -2.09], ["S", 1.59, -2.79, -2.08], ["S", -1.6, -2.79, -2.08], ["Mo", 1.6, 2.72, 2.41], ["Mo", 3.16, 0.02, 2.41]], "+2": [["S", 1.56, -0.91, 0.65], ["S", -1.57, -0.91, 0.66], ["S", -0.01, 1.81, 0.65], ["S", 0.0, 0.0, -2.21], ["Mo", 0.0, 0.0, 2.37], ["S", 3.19, 1.84, 0.73], ["S", -3.2, 1.84, 0.73], ["S", 0.0, -3.69, 0.73], ["S", 1.59, 2.75, -2.25], ["S", 3.18, 0.0, -2.25], ["S", -1.6, 2.75, -2.24], ["S", 1.58, -2.77, -2.24], ["Mo", 1.6, 2.72, 2.29], ["Mo", 3.16, 0.02, 2.29], ["S", -3.19, 0.0, -2.25], ["S", -1.59, -2.77, -2.25]], "+1": [["S", 0.0, 1.83, 0.35], ["S", -1.59, -0.92, 0.34], ["S", 1.59, -0.92, 0.36], ["Mo", 0.01, 0.01, 2.14], ["S", 0.0, 0.0, -2.74], ["S", -3.19, 1.84, 0.44], ["S", 0.0, -3.69, 0.44], ["S", 3.2, 1.84, 0.44], ["Mo", 1.61, 2.73, 2.01], ["Mo", -1.61, 2.72, 2.01], ["Mo", 3.17, 0.02, 2.01], ["Mo", -3.17, 0.03, 2.02], ["Mo", 1.55, -2.76, 2.02], ["Mo", -1.55, -2.76, 2.02], ["S", -1.6, -0.93, 3.6], ["S", 0.0, 1.87, 3.6]], "-1": [["S", 0.0, 0.99, -1.4], ["Mo", -1.62, -0.62, 1.26], ["Mo", 1.62, -0.63, 1.26], ["Mo", 0.0, 2.14, 1.02], ["S", 0.0, 0.37, 2.72], ["S", -1.57, -2.37, -0.39], ["S", 1.57, -2.37, -0.38], ["S", 3.12, 0.32, -0.38], ["S", -3.14, 0.31, -0.38], ["Mo", 0.0, -3.33, 1.16], ["S", -1.64, 3.14, -0.44], ["S", 1.63, 3.15, -0.43], ["Mo", -3.17, 2.17, 1.12], ["Mo", 3.18, 2.17, 1.12], ["S", -1.59, -2.47, 2.75], ["S", 1.59, -2.48, 2.75]], "-2, not settled": [["S", 0.01, 0.3, -1.69], ["Mo", -1.6, -0.82, 1.25], ["Mo", 1.61, -0.82, 1.25], ["Mo", 0.01, 1.93, 1.2], ["S", 0.0, 0.11, 2.78], ["S", -1.57, -2.59, -0.38], ["S", 1.58, -2.6, -0.38], ["S", -3.13, 0.09, -0.39], ["S", 3.13, 0.09, -0.39], ["S", -1.57, 2.83, -0.39], ["S", 1.57, 2.84, -0.39], ["Mo", 0.0, -3.56, 1.15], ["Mo", -3.17, 1.93, 1.14], ["Mo", 3.18, 1.94, 1.14], ["S", -1.58, -2.69, 2.73], ["S", 1.58, -2.69, 2.73]]}}}, "notes": {"on all the methods": ["Charges from +3 to −3 were calculated, in a supercell of 54 atoms whose images lie 9.5 Å apart. There, at one mean-value k-point, away from Γ, VASP relaxed 152 defect structures with PBEsol, and then, with r²SCAN+rVV10, the best at each charge that the defect held. A relaxation stops, often at its first step in the second functional, once it is predicted to gain under 4 meV more in the first or 8 meV in the second (16 after its first step), and that gain is counted. One that runs out of steps may have up to 50 meV left. The size correction (after Kumagai and Oba) uses a static permittivity of 5.8 to 14.8 by axis. That correction takes the crystal as uniform, and served for the search's comparisons of sites, structures and spins in PBEsol and r²SCAN+rVV10, and for relaxation energies. For the formation energies and levels it was then replaced, in each functional and supercell, by a like correction for a Gaussian charge in a stack of dielectric slabs, one for each layer, with 0.7 Å of vacuum between them and the same overall permittivities. That includes a dipole across the nearest gap between layers, whose size was matched to the far atoms' potentials. None of the tests against measurements used the slabs. Of the structures in PBEsol, 84 began from random places, at charges of +3, +2, +1, 0, −1, −2 and −3, and 19 of these came to no usable end. Where PBEsol left other forms near the best there, the lowest few were relaxed in r²SCAN+rVV10 too. Last, 16 in PBEsol began from the best structure of a nearby charge. That stage found no clearly lower state that is counted. Since the first supercell's size can decide between close structures, one more of them, at a charge of +2, was relaxed in r²SCAN+rVV10 in a larger one too. No clearly lower state came of that.", "Only its likeliest places and some random ones were calculated, so a lower one may have been missed.", "A guest that takes a host atom's site, and leaves that atom between the others, can count as this defect too, but the search often misses such forms. The values aren't compared with those of the two as separate defects, which may cost less.", "Only the nearest neighbours are listed, so longer bonds may be left out.", "Every value leaves out spin–orbit coupling, which in r²SCAN+rVV10 hardly changes the host's gap.", "The host was relaxed with its symmetry kept. On a coarser k-mesh that both codes took, VASP's gap with the supercell's PAW files differs from our DFT code's in HSE06 by +0.013 eV (+0.9%), and in DD-RSH-CAM by +0.011 eV (+0.7%).", "DD-RSH-CAM's share of exact exchange comes from the electronic permittivity in r²SCAN, and wasn't made self-consistent. Fitted to the screening in the random-phase approximation on r²SCAN's bands, its inverse range is 1.39 Å⁻¹.", "The search can still miss a lower structure. In 91 settled defects of a random sample, twelve further random starting structures at each charge that they held lowered the least energy at some Fermi level by over 0.1 eV in 11, in r²SCAN's first supercell. The median of those falls was 0.4 eV (17% of the gap), and the largest 1.9 eV. Counting unstable charges too, 27 of 424 states fell by over 0.1 eV. This record's values include no such further random structures.", "To scale any error here, 0.1 eV is 6.8% of this crystal's gap in HSE06. The tests and other runs of ours that the methods' notes cite mostly used earlier builds of the programs."], "on r²SCAN+rVV10": ["Aligned by the mean electrostatic potential, HSE06's valence-band top lies 0.29 eV below r²SCAN+rVV10's, and its conduction-band bottom 0.17 eV above r²SCAN+rVV10's, whose gap is 1.02 eV with the supercell's settings. Unless it is said below, a deep level stays put while those edges move, so its depth changes by that edge's shift.", "With r²SCAN+rVV10, VASP also relaxed the states that are stable or nearly so in a larger supercell, of 114 atoms whose images lie 13.8 Å apart, and corrected them likewise. That changed their energies by +0.05 eV at +3, −0.03 eV at +2, −0.06 eV at +1, −0.02 eV at 0, −0.02 eV at −1, −0.06 eV at −2 and −0.22 eV at −3. In that cell they and the perfect crystal were last relaxed with four k-points in place of one, which by itself changed their energies by up to 0.01 eV. The results include those changes, while the structures and the relaxation that follows a capture are the first cell's. Any other charge takes the change of the nearest one that was repeated. Counting from the valence-band top, the first cell alone gave (+3/+2) at 0.10 eV; (+2/+1) at 0.11 eV; (+1/−1) at 0.65 eV; (−1/−2) at 1.46 eV. Not all of that is settled.", "The level (+1/−1) takes more than one electron at once (negative U), and there the charge 0 lies 0.11 eV higher.", "At a charge of +3, it has 4 S at 1.98 Å. At a charge of +2, with one unpaired electron, it has 4 S at 1.92 to 2.21 Å. At a charge of +1, it has 3 S at 1.87 Å and 1 Mo at 2.14 Å. At a charge of −1, it has 1 S at 1.71 Å, and one S atom has moved 1.1 Å away from it. At a charge of −2, with one unpaired electron and 66% of the atoms' spin on one Mo and one S, it has 1 S at 1.72 Å, and one S atom has moved 1.1 Å away from it.", "From its element at 0 K, whatever else that would form, it costs 0.20 eV less.", "At a charge of 0 the defect can capture a hole from the valence-band top, which frees 0.78 eV. The atoms then rearrange, by 9.6 amu^½ Å in mass-weighted distance. An atom moves by 1.5 Å or more, even to the nearest copy of the final structure. Any error in HSE06's gap passes into these energies. This capture is at the level (+1/0), 0.78 eV above the valence-band top and 0.70 eV below the conduction-band bottom. That isn't among the levels above, since the state at a charge of 0 misses being stable by 0.11 eV where it comes nearest. In that state, with one unpaired electron and 70% of the atoms' spin on two Mo and one S, it has 1 S at 1.68 Å, and one S atom has moved 1.0 Å away from it. With the atoms held, the captured hole's level lies near its band as the supercell's own run has that, which needn't be at the edge from which these energies count. So it may be mixed with that band's states, which would weaken the forces, and the relaxation energy, the phonons' energy, the Huang–Rhys factor, the barrier and any emission aren't settled. One pair of parabolas doesn't describe so long a move, so the phonons' energy, the Huang–Rhys factor and the barrier can't be trusted. In our tests of an earlier version of this method in GaN, emission peaks were 0.15 to 0.9 eV too low, or 4 to 26% of its gap. This capture's relaxation rests on one k-point in the first supercell, and has no usable check on more. ", "Each layer's mean position in its plane was held, since in a supercell one defect can make whole layers slide, as it couldn't in a large crystal. That near the valence-band top, and at so high a charge, (+3/+2) and (+2/+1) may not lie in the gap at all, given the error of the correction for the cell's size.", "These further numbers aren't settled. At a charge of 0 the search for a trapped hole found one that is bound by 0.37 eV, but only 23% of it lies on its leading atom. The distortion that traps the hole costs 0.05 eV, so that its light would peak at 1.06 eV.", "At a charge of −2 the last electron lies on the host, is repelled by the defect, and is bound by less than the conduction-band bottom moves from r²SCAN to HSE06, so that charge isn't counted. Whether a charge more negative than −1 is stable isn't known, since that turns on an energy that this method can't give.", "These numbers aren't settled, and are only for information. With the Fermi level at the valence-band top, the formation energy came out at 5.73 eV at a charge of −2 and 7.22 eV at −3. Counted from the valence-band top, the runs put the level (−1/−2) at 1.42 eV.", "The level (+3/+2) lies inside r²SCAN's own valence band, and would leave the gap if it moved with that edge to HSE06's. The level (+2/+1) lies inside r²SCAN's own valence band, and would leave the gap if it moved with that edge to HSE06's. The charge +2 is stable by only 0.04 eV, which is within this method's error, so it may not be stable at all.", "The chemical potentials rest on energies at 0 K in r²SCAN+rVV10, by our DFT code, of the elements, the host and any competing phases, each relaxed within its symmetry and searched for lower magnetic states in small cells. Those phases were picked from lists of known and predicted crystals by earlier calculations and learned potentials' estimates, so one may have been missed. Unmeasured cells that seem to be only the host with a little of the guest weren't counted.", "The potentials depend on a compound of which our lists have no measured structure. If it isn't really so stable, the defect would usually cost less."], "on HSE06": ["Our DFT code then relaxed the perfect cell and nine of the defect's structures in HSE06, on the same lattice but without dispersion forces. The perfect cell's atoms moved by up to 0.02 Å, which gained 0.14 eV, and the defect's structures were given the same moves beforehand. The valence-band top and the gap of 1.35 eV are HSE06's by our DFT code for the crystal's own cell, whose atoms were relaxed likewise, but on a k-mesh and with its symmetry kept. That narrowed the gap by 0.13 eV.", "At each structure's end our DFT code searched for a lower electronic state, with the net spin free. The atoms were held in that search, so it can miss a state that is lower only once they have moved. For the states that count it found none more than 0.03 eV lower.", "With r²SCAN+rVV10, VASP also relaxed the states that are stable or nearly so in a larger supercell, of 114 atoms whose images lie 13.8 Å apart, and corrected them likewise. That changed their energies by +0.05 eV at +3, −0.03 eV at +2, −0.06 eV at +1, −0.02 eV at 0, −0.02 eV at −1, −0.06 eV at −2 and −0.22 eV at −3. In that cell they and the perfect crystal were last relaxed with four k-points in place of one, which by itself changed their energies by up to 0.01 eV. HSE06 wasn't run in that cell, and its energies at those charges are given the same changes. Any other charge takes the change of the nearest one that was repeated.", "As the Fermi level rises through the gap, the defect's charge goes from +1 to −1. (+1/−1) lies 0.50 eV above the valence-band top and 0.85 eV below the conduction-band bottom. It takes more than one electron at once, but there the charge 0 lies 0.09 eV higher, so near that a negative U isn't shown.", "Counting from the valence-band top, the study from r²SCAN+rVV10's energies, in HSE06's gap of 1.48 eV on r²SCAN's structure, has (+3/+2) at 0.01 eV; (+2/+1) at 0.08 eV; (+1/−1) at 0.67 eV; (−1/−2) at 1.42 eV. Not all of that study's levels are settled.", "At a charge of +1, it has 3 S at 1.87 Å and 1 Mo at 2.13 Å. At a charge of −1, it has 1 S at 1.70 Å, and one S atom has moved 1.1 Å away from it.", "At a charge of +3 it can rearrange, but the best such structure that was found misses being stable by 0.00 eV where it comes nearest: it has 4 S at 1.98 Å.", "The defect's own relaxation in HSE06 gained 0.02 eV at +3, 0.01 eV at +2, 0.02 eV at +1, 0.01 eV at 0, 0.01 eV at −1, 0.01 eV at −2 and 0.01 eV at −3.", "The following capture's numbers are only for information, and aren't settled, since one of its two states isn't counted as stable. At a charge of +1 the defect can capture an electron from the conduction-band bottom, which frees 0.75 eV. The atoms then rearrange, by 9.6 amu^½ Å in mass-weighted distance, and give 0.35 eV to phonons, so the emission peaks at 0.40 eV. An atom moves by 1.5 Å or more, even to the nearest copy of the final structure. Any error in HSE06's gap passes into these energies. So this capture's relaxation probably includes a step from one well to another, which one pair of parabolas doesn't describe, and no phonon energy, Huang–Rhys factor, barrier or width is given. This capture is at the level (+1/0), 0.59 eV above the valence-band top and 0.75 eV below the conduction-band bottom. That isn't among the levels above, since the state at a charge of 0 misses being stable by 0.09 eV where it comes nearest. In that state, with one unpaired electron and 67% of the atoms' spin on one S and two Mo, it has 1 S at 1.66 Å, and one S atom has moved 1.0 Å away from it.", "Each layer's mean position in its plane was held, since in a supercell one defect can make whole layers slide, as it couldn't in a large crystal."], "on DD-RSH-CAM": ["Our DFT code then relaxed the perfect cell and nine of the defect's structures in DD-RSH-CAM, on the same lattice but without dispersion forces. The perfect cell's atoms moved by up to 0.02 Å, which gained 0.14 eV, and the defect's structures were given the same moves beforehand. The valence-band top and the gap of 1.38 eV are DD-RSH-CAM's by our DFT code for the crystal's own cell, whose atoms were relaxed likewise, but on a k-mesh and with its symmetry kept. That narrowed the gap by 0.11 eV. DD-RSH-CAM's share of exact exchange falls from 100% at short range to 8% at long range, which is the inverse of the crystal's electronic permittivity, and is half way between at 0.3 Å. Where a band edge is made of d levels whose shell isn't full, DD-RSH-CAM's gap can be far too wide: by 1 to 3 eV in the monoxides from MnO to NiO (Liu et al., 2020, J. Phys.: Condens. Matter 32, 015502). In our tests it is 0.7 eV too wide in TiO₂, whose shell is empty, and in LiCoO₂, whose cobalt has no moment, it is 6.5 eV where HSE06 gives 4.2.", "At each structure's end our DFT code searched for a lower electronic state, with the net spin free. The atoms were held in that search, so it can miss a state that is lower only once they have moved. For the states that count it found none more than 0.03 eV lower.", "With r²SCAN+rVV10, VASP also relaxed the states that are stable or nearly so in a larger supercell, of 114 atoms whose images lie 13.8 Å apart, and corrected them likewise. That changed their energies by +0.05 eV at +3, −0.03 eV at +2, −0.06 eV at +1, −0.02 eV at 0, −0.02 eV at −1, −0.06 eV at −2 and −0.22 eV at −3. In that cell they and the perfect crystal were last relaxed with four k-points in place of one, which by itself changed their energies by up to 0.01 eV. DD-RSH-CAM wasn't run in that cell, and its energies at those charges are given the same changes. Any other charge takes the change of the nearest one that was repeated.", "As the Fermi level rises through the gap, the defect's charge goes from +2 to +1, then −1. (+2/+1) lies 0.00 eV above the valence-band top and 1.37 eV below the conduction-band bottom. (+1/−1) lies 0.52 eV above the valence-band top and 0.86 eV below the conduction-band bottom. It takes more than one electron at once, but there the charge 0 lies 0.08 eV higher, so near that a negative U isn't shown.", "Counting from the valence-band top, the study from r²SCAN+rVV10's energies, in HSE06's gap of 1.5 eV, has (+3/+2) at 0.01 eV; (+2/+1) at 0.08 eV; (+1/−1) at 0.67 eV; (−1/−2) at 1.42 eV. That puts (+3/+2) 1.47 eV, (+2/+1) 1.39 eV, (+1/−1) 0.81 eV and (−1/−2) 0.06 eV below HSE06's conduction-band bottom. Not all of that study's levels are settled.", "At a charge of +2, with one unpaired electron and 31% of the atoms' spin on one Mo, it has 4 S at 1.93 to 2.23 Å. At a charge of +1, it has 3 S at 1.87 Å and 1 Mo at 2.13 Å. At a charge of −1, it has 1 S at 1.70 Å, and one S atom has moved 1.1 Å away from it.", "At a charge of −3 it can rearrange, but the best such structure that was found misses being stable by 0.09 eV where it comes nearest: it has 1 S at 1.72 Å, and one S atom has moved 1.1 Å away from it.", "The defect's own relaxation in DD-RSH-CAM gained 0.02 eV at +3, 0.01 eV at +2, 0.01 eV at +1, 0.01 eV at 0, 0.01 eV at −1, 0.01 eV at −2 and 0.01 eV at −3.", "The following capture's numbers are only for information, and aren't settled, since one of its two states isn't counted as stable. At a charge of +1 the defect can capture an electron from the conduction-band bottom, which frees 0.77 eV. The atoms then rearrange, by 9.6 amu^½ Å in mass-weighted distance, and give 0.34 eV to phonons, so the emission peaks at 0.43 eV. An atom moves by 1.5 Å or more, even to the nearest copy of the final structure. Any error in DD-RSH-CAM's gap passes into these energies. So this capture's relaxation probably includes a step from one well to another, which one pair of parabolas doesn't describe, and no phonon energy, Huang–Rhys factor, barrier or width is given. This capture is at the level (+1/0), 0.60 eV above the valence-band top and 0.77 eV below the conduction-band bottom. That isn't among the levels above, since the state at a charge of 0 misses being stable by 0.08 eV where it comes nearest. In that state, with one unpaired electron and 66% of the atoms' spin on one S and two Mo, it has 1 S at 1.66 Å, and one S atom has moved 1.0 Å away from it.", "Each layer's mean position in its plane was held, since in a supercell one defect can make whole layers slide, as it couldn't in a large crystal. That near the valence-band top, and at so high a charge, (+2/+1) may not lie in the gap at all, given the error of the correction for the cell's size."]}, "run_times": ["HSE06 single point, with a search for lower states, in our DFT code, 2 runs (54 to 55 atoms): 11 to 22 s each on one H200.", "HSE06 relaxation, with a search for lower states, in our DFT code, 10 runs (54 to 55 atoms): 10 to 30 s each on one H200.", "HSE06 band edges of the host in our DFT code (6 atoms): 6 s on 16 vCPUs (AMD EPYC).", "HSE06 relaxation of the host's own cell in our DFT code (6 atoms): 13 s on 8 vCPUs (AMD EPYC).", "HSE06 band edges of the host in our DFT code (6 atoms): 16 s on 8 vCPUs (Intel Xeon).", "DD-RSH-CAM single point, with a search for lower states, in our DFT code, 2 runs (54 to 55 atoms): 21 to 23 s each on one H200.", "DD-RSH-CAM relaxation, with a search for lower states, in our DFT code, 10 runs (54 to 55 atoms): 12 to 39 s each on one H200.", "DD-RSH-CAM band edges of the host in our DFT code (6 atoms): 6 s on 16 vCPUs (AMD EPYC).", "DD-RSH-CAM relaxation of the host's own cell in our DFT code (6 atoms): 11 s on 8 vCPUs (AMD EPYC).", "DD-RSH-CAM band edges of the host in our DFT code (6 atoms): 17 s on 8 vCPUs (Intel Xeon).", "HSE06 relaxation, with a search for lower states, in our DFT code (55 atoms): 552 s on 8 vCPUs (Intel Xeon).", "DD-RSH-CAM relaxation, with a search for lower states, in our DFT code (55 atoms): 1,861 s on 8 vCPUs (Intel Xeon).", "HSE06 single point of a reference in our DFT code (12 atoms): 18 s on 8 vCPUs (AMD EPYC).", "r²SCAN+rVV10 single point, with a search for lower states, in our DFT code, 6 runs (54 to 55 atoms): 56 to 80 s each on 8 vCPUs (AMD EPYC).", "r²SCAN+rVV10 single point of a reference in our DFT code (12 atoms): 3 s on 8 vCPUs (AMD EPYC).", "G₀W₀ of the host in our DFT code (6 atoms): 5 s on 32 vCPUs (AMD EPYC).", "G₀W₀ of a doped supercell in our DFT code, 3 runs (55 atoms): 44 to 46 s each on 16 vCPUs (AMD EPYC)."]}